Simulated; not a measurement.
{"formula": "ScSi", "space_group": "Cmcm", "property": "orbital make-up of the electronic states", "method": {"name": "r²SCAN, with Löwdin's projections of the states", "program": "our DFT code", "known_error": "In our tests on 61 crystals, our DFT code and VASP agreed within 0.05 eV on a centre and 1 point on a share nine times in ten, but another choice of orbitals often changes a share by 10 to 60% of itself, and typically moves a centre by 0.1 eV, or by 0.3 for an early metal's d and 0.7 for a metal's p."}, "notes": ["Our DFT code projects the states on free atoms' orbitals, made orthogonal by Löwdin's method, and our own script averages over energy, so counts and shares are approximate.", "A shell's centre is the mean energy of the middle 80% of its filled states, over all its element's atoms, and its marks are the means around their 10% and 90% points. Its count includes its share of the bonds, so a formally empty shell has one too.", "Energies are from the Fermi level, and states are counted down to −17 eV. A shell may have gaps between its marks, so its centre is a mean and needn't be a level. Weight in a distant band can pull a mark far out, and the centre too.", "Densities of states are of both spins, and are converged to about 5%, except beside narrow peaks and in dips. Those at the Fermi level are averaged over about 0.1 eV, so beside a steep edge they take in its tail.", "The rest of the states lies in shells that aren't named, such as most elements' outer s, or in no orbital, as between the atoms. Most metals' empty p shells aren't projected on, so their neighbours' counts and shares take in part of that weight.", "The d shell of Sc is wide enough to take in part of the neighbours' states, so its weight in the filled states and at the Fermi level can be too high.", "The remaining notes are on the crystal's structure and ground state.", "A crystal with this formula and space group has been made, but this one began from another, predicted structure, and needn't have the same arrangement of atoms."], "caution": "The crystal's structure or ground state is in some doubt; see the notes after the results.", "structure": {"cell": {"a": 4.037, "b": 11.985, "c": 5.994}, "sites": [["Sc", "4c", 0, 0.0479, 0.25], ["Sc", "4c", 0, 0.7771, 0.25], ["Si", "8f", 0, 0.3996, 0.0491]], "relaxed_in": "r²SCAN", "starting_structure": "a calculated one from the Alexandria database"}, "values": {"filled_shells": {"Sc 3d": {"electrons_per_atom": 2.0, "centre_eV": -1.84, "lower_mark_eV": -5.9, "upper_mark_eV": -0.2}, "Si 3p": {"electrons_per_atom": 3.1, "centre_eV": -3.28, "lower_mark_eV": -7.0, "upper_mark_eV": -1.3}}, "states_at_the_fermi_level_per_eV_per_atom": 0.49, "mean_states_per_eV_per_atom_in_ranges_from_the_fermi_level": {"−1.5 to 0 eV": 0.46, "−0.3 to 0 eV": 0.69, "0 to 0.3 eV": 0.43, "0 to 1.5 eV": 0.48}, "shares_at_the_fermi_level_percent": {"Sc 3d": 73, "Si 3p": 16, "the rest": 11}, "states_at_the_fermi_level_per_eV_per_atom_of_its_element": {"Sc 3d": 0.72, "Si 3p": 0.16}}, "ground_state": {"method": "r²SCAN", "program": "our DFT code", "energy_above_hull_meV_per_atom": 36, "magnetic_order": "none"}, "notes_on_the_results": {"notes": ["Within 1.5 eV of the Fermi level the density of states, per eV and atom and averaged over about 0.1 eV, is highest (0.75) at −0.30 eV. It stays above half of that from −0.62 to +1.08 eV. Within 1.5 eV of the Fermi level it is lowest (0.26) at −1.40 eV.", "The remaining notes are on the crystal's structure and ground state.", "The crystal lies 36 meV per atom above another structure of this formula, one from the Materials Project in space group Cmcm too but with its atoms arranged differently."]}, "run_times": {"this_property": ["Our DFT code, r²SCAN single point with density of states (8 atoms, 486 k-points, 3,179-point k-mesh for the density of states): 18 s on 16 vCPUs (AMD EPYC)."]}}